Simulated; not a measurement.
{"formula": "CaMg3Cu2", "space_group": "P6/mmm", "property": "optical response and colour of a metal", "method": {"name": "r²SCAN", "program": "dft", "known_error": "In our tests on 21 metals, its reflectance near 633 nm missed the measured one by 4 percentage points in the median, but by 19 to 28 in copper, TiN and AuAl₂, and in an earlier test by 38 in VN."}, "notes": ["The spectrum is that of independent particles, without local fields or spin–orbit coupling. The free electrons' damping isn't calculated, but taken as 0.1 eV. The transitions between bands are smeared by 0.1 eV, and their lifetimes, which would smooth peaks and dips, are left out.", "A reflectance is a flat surface's at normal incidence, and the colour is that of its mirror reflection in daylight. They and ε are means over polarisations. The film is free-standing and has that mean ε, and the sunlight is AM1.5G. The sphere is far smaller than the wavelength, and a value for a range is a mean over photon energy.", "r²SCAN puts the filled d bands of Cu too high, so any transitions from them begin too low, in a true metal by some tenths of an eV.", "The lowest plasmon is taken as the first energy at which ε₁ rises through zero with an ε₂ under 2, or under 5 if that zero is sharp. The strongest peak of energy loss can lie far higher. Over 8 eV ε₁ often grazes zero, so the plasmon can be many eV wide, and another zero could have counted. Its energy hasn't been tested against measurement."], "structure": {"cell": {"a": 5.844, "c": 4.218}, "sites": [["Ca", "1a", 0, 0, 0], ["Mg", "3g", 0.5, 0, 0.5], ["Cu", "2c", "1/3", "2/3", 0]], "relaxed_in": "r²SCAN", "starting_structure": "a calculated one from the Alexandria database"}, "values": {"unscreened_plasma_energy_of_free_electrons_eV": 5.93, "least_unscreened_plasma_energy_over_polarisations_eV": 5.19, "polarisation_of_plasmon_and_onset": "along c", "lowest_plasmon_eV": 10.47, "interband_onset_eV": null, "reflectance_percent": {"450 nm": 69, "550 nm": 79, "633 nm": 81, "650 nm": 81}, "permittivity_at_633_nm": {"ε1": -17, "ε2": 8.4}, "interband_ε2": {"0.5 eV": 127, "0.75 eV": 59, "1 eV": 24, "1.25 eV": 17, "1.5 eV": 14, "2 eV": 7.6, "3 eV": 5.2, "5 eV": 3.0}, "plasmonic_quality_−ε1/ε2_at_633_nm": 2.0, "colour_CIELAB": {"L*": 91, "a*": -1, "b*": 8, "C*": 8}, "sunlight_absorbed_by_an_opaque_piece_percent": 20, "daylight_through_a_10_nm_film_percent": 41, "width_of_hyperbolic_range_eV": 0.0, "absorption_of_a_small_sphere_in_water_um2_per_um3": {"400 to 700 nm": 26, "700 to 1350 nm": 2.6}, "mean_interband_ε2_from_800_to_2500_nm": 42}, "ground_state": {"method": "r²SCAN", "program": "dft", "energy_above_hull_meV_per_atom": 94, "magnetic_order": "none"}, "notes_on_the_results": {"notes": ["The free electrons' plasma energy is 5.93 eV (5.2 across c and 7.2 along c). The plasmon is given for light polarised along c, where the crystal conducts best. With the transitions between bands, the lowest plasmon lies at 10.47 eV, where that polarisation's ε₁ rises through zero and ε₂, with the free electrons' part, is 0.46.", "Up to 8 eV, the mean ε₂ of the transitions between bands has a local peak of 5.8 at 3.2 eV. For light polarised along c, the ε₂ of the transitions between bands is already over 1 at 0.3 eV, the lowest energy that is looked at, so no onset is given. A clear window, in which it stays under 1 just above the plasmon, is looked for only where the plasmon lies under 5 eV.", "At 633 nm, depending on the polarisation, it reflects 78% across c and 87% along c, a contrast of 9 points.", "The absorption of a small sphere of it in water has no strong, clear peak between 0.5 and 5 eV, but rises to 159 μm² per μm³ by 5 eV. The sphere's plasmon needs ε₁ near −3.5 and a small ε₂."]}, "run_times": {"this_property": ["r²SCAN single point with independent-particle optics (6 atoms, 640 k-points, 82 bands, k·p interpolation between the k-points): 48 s on 4 vCPUs (Intel Xeon)."]}}